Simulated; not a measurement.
{"formula": "V2P", "space_group": "Pnma", "property": "shifts of the vibrations at Γ with pressure", "method": {"name": "harmonic modes at Γ, from force constants by perturbation theory in r²SCAN, in cells with 2% less and more volume, with the shape and atoms relaxed", "program": "The DFT code, with our own scripts for the modes and their slopes", "known_error": "In our only test on a metal, Sb, the slope was nearly twice the measured one, while in 14 insulators without moments, half of 62 measured slopes, all under 10 cm⁻¹ per GPa, were met within 0.4."}, "notes": ["A Grüneisen parameter is −d ln ν/d ln V, and a slope is that times the frequency over the bulk modulus, both at zero pressure and 0 K.", "In our tests, two codes' Grüneisen parameters differed by up to 0.15 for lines above 170 cm⁻¹, and mostly by up to 0.4 for those from 90 to 150, and none under 90 was compared. For a line near 90 cm⁻¹ that pressure softens fast, they were −5.9 and −4.4.", "In our tests on 20 non-magnetic metals in r²SCAN, 1.5 times the k-points along each axis changed the highest line's Grüneisen parameter by 3% or less in 18, and by 10 and 14% in the other two.", "The k-points can move a metal's low modes far: in our tests a denser mesh raised one by half in one metal, and made a large imaginary one real in another."], "caution": "Some of these results are doubtful; see the notes after them.", "values": {"highest_mode_slope_cm-1_per_GPa": 3.6, "highest_mode_gruneisen_parameter": 1.53, "least_gruneisen_parameter_of_modes_from_50_cm-1": 1.42, "modes": [{"frequency_cm-1": 145, "symmetry": "Ag", "allowed_in": "Raman", "gruneisen_parameter": 1.5, "slope_cm-1_per_GPa": 1.0, "kinetic_energy_and_motion": "V 76%, P 24%"}, {"frequency_cm-1": 153, "symmetry": "B1u", "allowed_in": "infrared", "gruneisen_parameter": 1.6, "slope_cm-1_per_GPa": 1.1, "kinetic_energy_and_motion": "V 86%"}, {"frequency_cm-1": 167, "symmetry": "B2g", "allowed_in": "Raman", "gruneisen_parameter": 3.0, "slope_cm-1_per_GPa": 2.3, "kinetic_energy_and_motion": "V 99%"}, {"frequency_cm-1": 170, "symmetry": "Au", "allowed_in": "neither Raman nor infrared", "gruneisen_parameter": 1.49, "slope_cm-1_per_GPa": 1.2, "kinetic_energy_and_motion": "V 83%, P 17%"}, {"frequency_cm-1": 178, "symmetry": "Ag", "allowed_in": "Raman", "gruneisen_parameter": 2.04, "slope_cm-1_per_GPa": 1.7, "kinetic_energy_and_motion": "V 84%, P 16%"}, {"frequency_cm-1": 178, "symmetry": "B3u", "allowed_in": "infrared", "gruneisen_parameter": 1.97, "slope_cm-1_per_GPa": 1.6, "kinetic_energy_and_motion": "V 93%"}, {"frequency_cm-1": 184, "symmetry": "B1g", "allowed_in": "Raman", "gruneisen_parameter": 1.61, "slope_cm-1_per_GPa": 1.4, "kinetic_energy_and_motion": "V 73%, P 27%"}, {"frequency_cm-1": 195, "symmetry": "Au", "allowed_in": "neither Raman nor infrared", "gruneisen_parameter": 2.43, "slope_cm-1_per_GPa": 2.2, "kinetic_energy_and_motion": "V 95%"}, {"frequency_cm-1": 204, "symmetry": "B2g", "allowed_in": "Raman", "gruneisen_parameter": 2.54, "slope_cm-1_per_GPa": 2.4, "kinetic_energy_and_motion": "V 96%"}, {"frequency_cm-1": 205, "symmetry": "B3g", "allowed_in": "Raman", "gruneisen_parameter": 2.45, "slope_cm-1_per_GPa": 2.3, "kinetic_energy_and_motion": "V 93%"}, {"frequency_cm-1": 223, "symmetry": "B3u", "allowed_in": "infrared", "gruneisen_parameter": 1.67, "slope_cm-1_per_GPa": 1.7, "kinetic_energy_and_motion": "V 79%, P 21%"}, {"frequency_cm-1": 236, "symmetry": "B2u", "allowed_in": "infrared", "gruneisen_parameter": 2.16, "slope_cm-1_per_GPa": 2.3, "kinetic_energy_and_motion": "V 100%"}, {"frequency_cm-1": 237, "symmetry": "B3g", "allowed_in": "Raman", "gruneisen_parameter": 1.73, "slope_cm-1_per_GPa": 1.9, "kinetic_energy_and_motion": "V 76%, P 24%"}, {"frequency_cm-1": 238, "symmetry": "Ag", "allowed_in": "Raman", "gruneisen_parameter": 1.59, "slope_cm-1_per_GPa": 1.7, "kinetic_energy_and_motion": "V 66%, P 34%"}, {"frequency_cm-1": 239, "symmetry": "B1u", "allowed_in": "infrared", "gruneisen_parameter": 2.06, "slope_cm-1_per_GPa": 2.3, "kinetic_energy_and_motion": "V 90%"}, {"frequency_cm-1": 253, "symmetry": "B1g", "allowed_in": "Raman", "gruneisen_parameter": 1.56, "slope_cm-1_per_GPa": 1.8, "kinetic_energy_and_motion": "V 93%"}, {"frequency_cm-1": 263, "symmetry": "B2g", "allowed_in": "Raman", "gruneisen_parameter": 1.42, "slope_cm-1_per_GPa": 1.7, "kinetic_energy_and_motion": "P 50%, V 50%"}, {"frequency_cm-1": 269, "symmetry": "B1u", "allowed_in": "infrared", "gruneisen_parameter": 1.75, "slope_cm-1_per_GPa": 2.2, "kinetic_energy_and_motion": "V 94%"}, {"frequency_cm-1": 277, "symmetry": "Ag", "allowed_in": "Raman", "gruneisen_parameter": 2.21, "slope_cm-1_per_GPa": 2.8, "kinetic_energy_and_motion": "V 85%"}, {"frequency_cm-1": 312, "symmetry": "B3u", "allowed_in": "infrared", "gruneisen_parameter": 1.84, "slope_cm-1_per_GPa": 2.6, "kinetic_energy_and_motion": "V 72%, P 28%; stretches V–P"}, {"frequency_cm-1": 342, "symmetry": "B3u", "allowed_in": "infrared", "gruneisen_parameter": 1.87, "slope_cm-1_per_GPa": 2.9, "kinetic_energy_and_motion": "V 63%, P 37%; stretches V–P"}, {"frequency_cm-1": 355, "symmetry": "B2g", "allowed_in": "Raman", "gruneisen_parameter": 1.51, "slope_cm-1_per_GPa": 2.5, "kinetic_energy_and_motion": "V 99%"}, {"frequency_cm-1": 357, "symmetry": "B1u", "allowed_in": "infrared", "gruneisen_parameter": 1.55, "slope_cm-1_per_GPa": 2.5, "kinetic_energy_and_motion": "P 81%, V 19%; stretches V–P"}, {"frequency_cm-1": 361, "symmetry": "Ag", "allowed_in": "Raman", "gruneisen_parameter": 1.63, "slope_cm-1_per_GPa": 2.7, "kinetic_energy_and_motion": "V 50%, P 50%; stretches V–P"}, {"frequency_cm-1": 373, "symmetry": "B2g", "allowed_in": "Raman", "gruneisen_parameter": 1.77, "slope_cm-1_per_GPa": 3.0, "kinetic_energy_and_motion": "V 51%, P 49%; stretches V–P"}, {"frequency_cm-1": 394, "symmetry": "Au", "allowed_in": "neither Raman nor infrared", "gruneisen_parameter": 1.53, "slope_cm-1_per_GPa": 2.8, "kinetic_energy_and_motion": "P 79%, V 21%; stretches V–P"}, {"frequency_cm-1": 405, "symmetry": "B2u", "allowed_in": "infrared", "gruneisen_parameter": 1.51, "slope_cm-1_per_GPa": 2.8, "kinetic_energy_and_motion": "P 76%, V 24%; stretches V–P"}, {"frequency_cm-1": 412, "symmetry": "B3g", "allowed_in": "Raman", "gruneisen_parameter": 1.48, "slope_cm-1_per_GPa": 2.8, "kinetic_energy_and_motion": "P 69%, V 31%; stretches V–P"}, {"frequency_cm-1": 414, "symmetry": "B1g", "allowed_in": "Raman", "gruneisen_parameter": 1.68, "slope_cm-1_per_GPa": 3.2, "kinetic_energy_and_motion": "P 66%, V 34%; stretches V–P"}, {"frequency_cm-1": 428, "symmetry": "B2g", "allowed_in": "Raman", "gruneisen_parameter": 1.57, "slope_cm-1_per_GPa": 3.1, "kinetic_energy_and_motion": "P 94%; stretches V–P"}, {"frequency_cm-1": 467, "symmetry": "B3u", "allowed_in": "infrared", "gruneisen_parameter": 1.49, "slope_cm-1_per_GPa": 3.2, "kinetic_energy_and_motion": "P 84%, V 16%; stretches V–P"}, {"frequency_cm-1": 501, "symmetry": "B1u", "allowed_in": "infrared", "gruneisen_parameter": 1.52, "slope_cm-1_per_GPa": 3.5, "kinetic_energy_and_motion": "P 66%, V 34%; stretches V–P"}, {"frequency_cm-1": 508, "symmetry": "Ag", "allowed_in": "Raman", "gruneisen_parameter": 1.53, "slope_cm-1_per_GPa": 3.6, "kinetic_energy_and_motion": "P 62%, V 38%; stretches V–P"}], "bulk_modulus_GPa": 218, "percent_change_of_axes_for_1_percent_of_volume": {"a": 0.31, "b": 0.39, "c": 0.3}}, "structure": {"cell": {"a": 6.128, "b": 3.264, "c": 7.526}, "sites": [["V", "4c", 0.0425, 0.25, 0.168], ["V", "4c", 0.1393, 0.25, 0.5584], ["P", "4c", 0.251, 0.25, 0.8581]], "relaxed_in": "r²SCAN", "starting_structure": "a calculated one from the Materials Project"}, "ground_state": {"method": "r²SCAN", "program": "dft", "energy_above_hull_meV_per_atom": 0, "magnetic_order": "none"}, "notes_on_the_results": {"notes": ["If it's really a metal, free electrons largely hide the infrared lines.", "A separate calculation of its harmonic spectrum, by frozen waves, found no imaginary mode at its own wavevectors.", "The remaining notes are on the crystal's structure and ground state.", "Learned potentials relaxed some other structures of this formula and put them higher, and DFT didn't calculate them, so one may still be lower."]}, "run_times": {"this_property": ["r²SCAN relaxation in a fixed cell, 6 runs (12 atoms, 600 k-points): from 12 s (2 steps) to 18 s (5 steps) on 16 vCPUs (AMD EPYC), summing to 90 s.", "r²SCAN DFPT Γ-point phonons with their ground state, 3 runs (12 atoms, 600 k-points): 19 to 21 min each on 16 vCPUs (AMD EPYC), summing to 60 min.", "Together these used 16 vCPU-hours."]}}